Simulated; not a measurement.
{"formula": "Na3MoCl6", "space_group": "P-31c", "property": "electronic permittivity and Born charges", "method": {"name": "HSE06 perturbation theory, with the ions held, on the structure from r²SCAN+U+rVV10 (U = 2.7 eV on Mo), in its magnetic order", "program": "dft", "known_error": "In our tests of HSE06 on 15 magnetic insulators, beside four in which it gave no value or didn't finish, the electronic permittivity was typically 6% from the measured one, and no crystal's mean error was much over 10%, except in two compounds of Eu, whose values were 20 and 51% too high, but no tested crystal had a moment on a 4d or 5d metal."}, "notes": ["The indices and the reflectance, at normal incidence, hold well below the gap and above the vibrations, and the polarisability is by Clausius and Mossotti's relation. A single permittivity is a mean over directions, and the single index and the reflectance follow from the mean electronic permittivity. The principal indices are listed lowest first, and the birefringence is their spread.", "Tensors have x along a and y in the plane of a and b, and a Born tensor is that of the atom at its site's listed position, with a row for each direction of the field. An element's sites are numbered in the structure's order.", "The structure's stability wasn't tested in HSE06.", "The remaining notes are on the crystal's structure and ground state.", "r²SCAN+U+rVV10 can choose the wrong magnetic order, or give one to a crystal that really has none."], "caution": "The crystal's structure or ground state is in some doubt; see the notes after the results.", "values": {"electronic_permittivity": 2.73, "refractive_index": 1.65, "principal_refractive_indices": [1.644, 1.644, 1.666], "birefringence": 0.022, "reflectance_below_the_gap": 0.06, "electronic_polarisability_Å3_per_formula_unit": 21.3, "electronic_permittivity_tensor": [[2.7, 0, 0], [0, 2.7, 0], [0, 0, 2.78]], "born_charges_e": [{"site": "Na1", "mean": 1.09, "tensor": [[1.25, 0, 0], [0, 1.25, 0], [0, 0, 0.78]]}, {"site": "Na2", "mean": 1.16, "tensor": [[1.07, 0.11, 0], [-0.11, 1.07, 0], [0, 0, 1.33]]}, {"site": "Mo", "mean": 2.6, "tensor": [[2.56, 0, 0], [0, 2.56, 0], [0, 0, 2.69]]}, {"site": "Cl", "mean": -1.0, "tensor": [[-0.83, -0.3, -0.3], [-0.33, -1.15, -0.35], [-0.33, -0.34, -1.02]]}]}, "measured": ["Measured: refractive index 1.646 (single crystal, least principal value, grain section value)."], "structure": {"cell": {"a": 6.79, "c": 12.215}, "sites": [["Na", "2a", 0, 0, 0.25], ["Na", "4f", "1/3", "2/3", 0.5377], ["Mo", "2c", "1/3", "2/3", 0.25], ["Cl", "12i", 0.0464, 0.3658, 0.1298]], "relaxed_in": "r²SCAN+U+rVV10 (U = 2.7 eV on Mo)", "starting_structure": "a measured one from the Crystallography Open Database"}, "ground_state": {"method": "r²SCAN+U+rVV10", "program": "dft", "energy_above_hull_meV_per_atom": 0, "magnetic_order": "ferromagnetic", "kind_of_order_is_decided_in_this_method": false}, "notes_on_the_results": {"notes": ["The remaining notes are on the crystal's structure and ground state.", "The magnetic order is undecided, since the lowest states are too close to rank with confidence.", "The gap depends on the order: in r²SCAN+U+rVV10 and on the same k-points, another state, with opposed spins and no net moment, has a gap that is 0.19 eV wider.", "The gap in r²SCAN+U+rVV10 may be too narrow, but a U on Mo or W can also open a gap in a crystal that is really a metal."]}, "run_times": {"this_property": ["HSE06 single point (20 atoms, 12 k-points, spin-polarised): 30 s on 16 vCPUs (AMD EPYC).", "HSE06 DFPT permittivity and Born charges with their ground state (20 atoms, 12 k-points, further k-points of its own for the field's response, spin-polarised): 3.0 min on 32 vCPUs (AMD EPYC).", "Together these used 1.8 vCPU-hours."]}}